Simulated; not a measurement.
{"formula": "CaBi6V4O20", "space_group": "P-1", "property": "point defect", "of": {"defect": "Pm on Ca's site"}, "method": {"name": "HSE06 supercell at one k-point, with the atoms held where r²SCAN left them after a search in PBEsol, and corrected for its size, with the 4f electrons of Pm held in the core, as many as Pm³⁺ has", "program": "VASP 6.6.1, with our DFT code for the band gap and the permittivities, and pydefect 0.10.1 for the correction", "known_error": "This sort of defect wasn't checked systematically, but donors' levels deeper than 0.1 eV were 0.3 eV from measured ones on average, and anion vacancies' 0.5 eV; any level at which the 4f shell of Pm gains or loses an electron is missing, and so is any charge that needs one."}, "notes": ["Charges from +1 to −1 were calculated, in a supercell of 93 atoms whose images lie 10.5 Å apart. There, at one mean-value k-point, away from Γ, VASP relaxed eleven defect structures with PBEsol, and then, with r²SCAN, the best at each charge that the defect held. A relaxation stops, often at its first step in the second functional, once it is predicted to gain under 4 meV more in the first or 8 meV in the second, and that gain is counted. One that runs out of steps may have up to 50 meV left. The size correction (after Kumagai and Oba) uses a static permittivity of 23 to 79 by axis.", "Only the nearest neighbours are listed, so longer bonds may be left out.", "In such a compound of Bi and V, HSE06's gap may be too wide as well as too narrow, and the levels' depths err with it.", "The remaining notes are on the crystal's structure and ground state.", "With spin–orbit coupling a gap in r²SCAN is usually too narrow, so it needn't be nearer the real one than the gap without."], "caution": "Some of these results are doubtful; see the notes after them.", "structure": {"cell": {"a": 7.069, "b": 7.882, "c": 9.441, "alpha": 106.35, "beta": 94.35, "gamma": 112.91}, "sites": [["Ca", "1a", 0, 0, 0], ["Bi", "2i", 0.1975, 0.7113, 0.6714], ["Bi", "2i", 0.3491, 0.1334, 0.5214], ["Bi", "2i", 0.4205, 0.7896, 0.0699], ["V", "2i", 0.0553, 0.2704, 0.7635], ["V", "2i", 0.3363, 0.3845, 0.2543], ["O", "2i", 0.0611, 0.8052, 0.4214], ["O", "2i", 0.0961, 0.2243, 0.2652], ["O", "2i", 0.1181, 0.8355, 0.1341], ["O", "2i", 0.1653, 0.5232, 0.8351], ["O", "2i", 0.2462, 0.1882, 0.7595], ["O", "2i", 0.3366, 0.9094, 0.8939], ["O", "2i", 0.3449, 0.2925, 0.0697], ["O", "2i", 0.3565, 0.6188, 0.3082], ["O", "2i", 0.4488, 0.9651, 0.6286], ["O", "2i", 0.4675, 0.6226, 0.6332]], "relaxed_in": "r²SCAN", "starting_structure": "a calculated one from the Materials Cloud three-dimensional crystals database, as copied in the data set Massive Atomic Diversity"}, "values": {"host_band_gap_eV": 3.98, "stable_charges": [1, 0], "further_charges_may_be_stable": true, "transition_levels": [{"charges": "+1/0", "above_valence_band_eV": 3.01, "below_conduction_band_eV": 0.97}]}, "ground_state": {"method": "r²SCAN", "program": "our DFT code", "energy_above_hull_meV_per_atom": 0, "magnetic_order": "none"}, "notes_on_the_results": {"notes": ["VASP then ran HSE06 on two of the defect's structures and on the perfect cell, with the atoms held. Those are the states that were stable in r²SCAN or might become so, and the hybrid hasn't tested any other charge. The valence-band top is the perfect cell's highest level, moved by r²SCAN's step from its k-point to the true top, and the gap of 4.0 eV is HSE06's by our DFT code. These values leave out spin–orbit coupling, which narrows the ground state's gap by 0.16 eV.", "As the Fermi level rises through the gap, the defect's charge goes from +1 to 0. (+1/0) lies 3.01 eV above the valence-band top and 0.97 eV below the conduction-band bottom. No negative state was found to be stable in the gap (but no starting structure put a second electron into the first one's distortion).", "Counting from the valence-band top, the study from r²SCAN's energies, in the same gap, has (+1/0) at 3.18 eV. That study's energy at a charge of 0 isn't plain r²SCAN's, whose self-interaction tends to spread a carrier. The trapped electron's energy is taken from its orbital, as calculated in the same structure without that carrier.", "At a charge of +1, it has 8 O at 2.38 to 2.89 Å, where Ca had 6 O at 2.36 to 2.49 Å, and lies 0.3 Å off the site. At a charge of 0, with one unpaired electron and 89% of the atoms' spin on one V, it has 7 O at 2.33 to 2.60 Å, where Ca had 6 O at 2.36 to 2.49 Å, and lies 0.3 Å off the site.", "At a charge of 0, HSE06 leaves a force of 0.8 eV/Å, net of any in the perfect cell, on an atom, so that state might gain up to some tenths of an eV by relaxing. With self-interaction taken out, the study in r²SCAN traps an electron 0.80 eV from the conduction-band bottom, at a charge of 0. Methods can differ by half an eV or more on such a carrier, even on one structure.", "The 4f electrons of Pm are held in the core, so any band edge, level or trapping that they would bring is left out. At a charge of −1 the extra electrons spread widely from each of the search's usual starting structures that settled in PBEsol, whose conduction band lies too low. So four distorted starting structures were relaxed again at a k-point where that band lies 0.06 eV higher. None gave a settled structure with those electrons localised in the gap. A DX centre isn't ruled out.", "The remaining notes are on the crystal's structure and ground state.", "The ground state's band edges weren't searched for again with spin–orbit coupling, so its gap with that may be too wide.", "Without spin–orbit coupling, a wide gap in r²SCAN of an oxide of Bi is typically within about 10% of the measured edge of absorption."]}, "run_times": {"this_property": ["Our DFT code, r²SCAN single point (31 atoms, 24 k-points): 11 s on 16 vCPUs (AMD EPYC).", "Our DFT code, HSE06 single point with band energies (31 atoms, 18 k-points, bands at 4 k-points): 3.7 min on 16 vCPUs (AMD EPYC).", "Our DFT code, r²SCAN single point with band energies (31 atoms, 48 k-points, bands at 4 k-points): 14 s on 16 vCPUs (AMD EPYC).", "Our DFT code, r²SCAN DFPT Γ-point phonons, permittivity and Born charges with their ground state (31 atoms, 24 k-points, further k-points of its own for the field's response): 2.0 min on 16 vCPUs (AMD EPYC).", "Our DFT code, r²SCAN DFPT Γ-point phonons with their ground state (31 atoms, 100 k-points): 6.3 min on 16 vCPUs (AMD EPYC).", "pydefect, finite-size charge corrections, 21 runs: 2 to 5 s each on 4 vCPUs, summing to 62 s.", "Its runs, timed or not, include those on the perfect crystal, and the semilocal search for the defect's structures."]}}